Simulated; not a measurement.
{"formula": "Gd4GaSbS9", "space_group": "Aea2", "property": "a calculation that gave no result", "of": "relaxed structure and ground state", "method": {"name": "r²SCAN", "program": "VASP 6.6.1", "in_general": "The crystal is relaxed with density functional theory in VASP, a plane-wave PAW code, using r²SCAN, a meta-GGA functional, with spin. DFT starts from a learned potential's guess (PET-MAD or PET-OMat) where that lies near the starting structure, and from the starting structure too where the guess goes far. A few collinear magnetic orders are tried wherever a moment survives, and the relaxation keeps the starting symmetry unless such an order lowers it. All this is at 0 K, for perfectly ordered crystals, without zero-point energy, spin–orbit coupling, a Hubbard U or long-range dispersion forces. VASP gives the energies, forces and stresses, and our own optimiser moves the atoms and the cell, with the stress corrected for the finite cutoff."}, "notes": ["Its times may leave out other runs that it had begun."], "structure": {"relaxed_in": null, "starting_structure": "a measured one from the Crystallography Open Database", "before_relaxation": {"space_group": "Aea2", "cell": {"a": 13.573, "b": 13.896, "c": 14.098}, "sites": [["Gd", "8b", 0.101, 0.172, 0], ["Gd", "8b", 0.1039, 0.1115, 0.4466], ["Gd", "8b", 0.1817, 0.1657, 0.7164], ["Gd", "8b", 0.1859, 0.3907, 0.4893], ["Ga", "8b", 0.0923, 0.3948, 0.2267], ["Sb", "8b", 0.1127, 0.4204, 0.7597], ["S", "4a", 0, 0, 0.0077], ["S", "4a", 0, 0, 0.6365], ["S", "8b", 0.0072, 0.1948, 0.8212], ["S", "8b", 0.0677, 0.253, 0.5746], ["S", "8b", 0.0815, 0.0936, 0.2481], ["S", "8b", 0.0994, 0.41, 0.9325], ["S", "8b", 0.19, 0.3021, 0.1313], ["S", "8b", 0.1973, 0.4885, 0.314], ["S", "8b", 0.2459, 0.2342, 0.3832], ["S", "8b", 0.249, 0.0572, 0.0691]]}}, "notes_on_the_results": {"notes": ["It was stopped before it finished."]}, "run_times": {"this_calculation": ["The learned potential PET-OMat, first guess at the structure, which DFT may not use (60 atoms): 10 s on 4 vCPUs (Intel Xeon).", "VASP, r²SCAN single point, 10 runs (60 atoms, 4 k-points, spin-polarised, light settings): 44 min to 1.9 h each on 16 vCPUs, summing to 11 h.", "VASP, r²SCAN single point, 3 runs (60 atoms, 3×3×3 k-mesh, spin-polarised): 96 min to 2.4 h each on 32 vCPUs, summing to 6.2 h.", "The learned potential PET-OMat, finite-difference Hessian to precondition DFT's relaxation, 2 runs (60 atoms): 15 to 21 s each on 4 vCPUs.", "VASP, r²SCAN relaxation, 2 runs (60 atoms, spin-polarised): 2.3 h (4 k-points, 5 steps) and 7.9 h (3×3×3 k-mesh, 6 steps) on 32 vCPUs (AMD EPYC).", "VASP, r²SCAN single point with band energies, unfinished (60 atoms, 3×3×3 k-mesh, spin-polarised): 10 h on 32 vCPUs (AMD EPYC).", "Together these used 1019 vCPU-hours."]}}